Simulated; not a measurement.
{"material": "amorphous Si₆₅N₃₅ at 2.564 g/cm³", "nominal_atomic_percent": {"N": 35.0, "Si": 65.0}, "how_its_cells_were_made": "Learned potentials (NEPs) cooled 6 melts of about 99 atoms (starting temperature 3300 to 3500 K) at 5.8 to 24 K/ps, at the stated density. Of several coolings of each, the amorphous one of lowest energy was annealed by the learned potential PET-MAD. The amorphous ones were 6 from NEP89. VASP, in r²SCAN+rVV10 without spin, then relaxed each glass's atoms at 0 K. Springs hindered gas molecules from forming while it was hot. The density is an input. So fast a quench leaves far more dangling bonds than a real film has, and the composition may really crystallise or unmix.", "cell": "Number 1 of 6. One cell's values scatter about the glass's.", "atoms_in_the_cell": {"N": 34, "Si": 63}, "structure": {"method": "A learned potential's quench, last relaxed in r²SCAN+rVV10 by our DFT code.", "cubic_cell_side_angstrom": 11.33, "positions_angstrom": {"N": [[6.34, 5.9, 5.16], [2.06, 10.55, 3.63], [1.08, 7.68, 6.62], [6.55, 8.83, 2.89], [2.79, 11.19, 6.62], [9.93, 0.55, 9.17], [8.18, 10.4, 4.81], [3.77, 5.7, 4.16], [8.6, 5.45, 1.51], [8.7, 7.62, 4.35], [3.99, 10.75, 10.33], [2.54, 5.97, 8.47], [0.31, 10.04, 7.7], [8.63, 6.36, 6.91], [5.17, 8.68, 10.42], [10.39, 7.2, 0.21], [1.79, 11.03, 0.7], [5.29, 9.65, 7.72], [3.16, 2.04, 10.59], [4.06, 9.68, 1.77], [8.63, 5.93, 9.85], [4.07, 7.31, 6.5], [8.18, 10.43, 7.52], [4.41, 9.58, 4.75], [4.26, 4.56, 6.68], [11.3, 9.49, 10.36], [2.82, 8.93, 8.42], [6.48, 10.55, 0.78], [8.82, 9.62, 2.22], [1.56, 0.12, 9.24], [7.54, 7.82, 0.27], [10.26, 7.79, 8.54], [6.7, 8.36, 6.14], [7.41, 8.09, 8.81]], "Si": [[11.27, 10.78, 9.21], [9.32, 10.26, 6.16], [10.84, 0.65, 5.62], [1.15, 5.64, 9.54], [8.24, 0.4, 8.62], [2.04, 5.33, 4.09], [9.99, 5.27, 6.47], [6.49, 7.63, 10.2], [1.44, 3.07, 4.14], [8.74, 7.04, 8.5], [0.77, 2.5, 6.42], [9.47, 1.88, 4.24], [9.19, 4.13, 4.6], [3.52, 3.14, 0.62], [2.58, 0.37, 10.6], [9.96, 1.68, 2.01], [2.6, 7.44, 7.49], [4.84, 8.82, 3.12], [10.95, 8.61, 7.12], [7.85, 2.32, 1.42], [6.33, 1.63, 9.14], [7.93, 2.65, 10.53], [4.31, 9.48, 9.15], [6.42, 0.6, 1.97], [7.39, 9.17, 1.36], [6.64, 2.41, 5.58], [8.04, 9.09, 3.72], [0.16, 3.44, 2.02], [1.96, 10.35, 7.9], [4.21, 1.5, 2.13], [5.0, 8.76, 6.2], [0.31, 10.32, 4.06], [10.23, 10.69, 2.12], [7.62, 6.99, 5.62], [7.76, 2.85, 7.68], [0.47, 6.49, 5.46], [4.91, 9.96, 0.25], [2.84, 1.58, 7.14], [10.37, 7.27, 3.74], [1.85, 6.29, 1.93], [6.92, 4.43, 4.32], [8.79, 6.56, 0.2], [3.53, 1.92, 4.24], [5.51, 5.54, 9.93], [6.96, 9.21, 7.63], [11.16, 4.02, 8.1], [7.16, 4.48, 1.95], [4.64, 5.89, 5.63], [5.12, 4.98, 0.89], [11.14, 7.75, 10.05], [4.46, 2.89, 6.09], [3.87, 4.8, 8.38], [7.51, 0.61, 4.24], [0.05, 7.75, 1.61], [1.62, 4.52, 0.45], [0.42, 9.89, 0.66], [7.56, 4.57, 9.44], [9.74, 2.35, 9.1], [2.83, 10.9, 2.09], [4.06, 6.56, 2.62], [3.23, 10.94, 4.91], [3.85, 2.4, 9.05], [9.96, 5.15, 2.66]]}}, "density": {"method": "It's an input.", "g_per_cm3": 2.56}, "pressure": {"method": "The static pressure at that density, in r²SCAN+rVV10 by our DFT code.", "known_error": "It was within 1.5 GPa of VASP's in 19 films. It depends on the quench, and isn't a prediction of a deposited film's stress.", "gpa": -2.5}, "thermal_conductivity": {"method": "Calculated by the harmonic theory of Allen and Feldman, in r²SCAN+rVV10 without spin, by our plane-wave PAW DFT code. That relaxed the cell's atoms again at its volume, to 0.003 eV/Å, and found its force constants by perturbation theory, at 500 eV and the k-point (¼, ¼, ¼). They were interpolated to 4×4×4 wavevectors. The long-ranged forces of the Born charges are left out in this cell, where the filled and empty levels at that k-point, which may be a defect's, lie within 0.5 eV, and the levels there are smeared by 0.05 eV. A mode's diffusivity sums its couplings to the others by the heat flux, and we gave that sum's delta function a Gaussian's standard deviation of 1.4 meV, which is four spacings of the lower half of the modes. The modes have Bose–Einstein statistics, and the structure is frozen at every temperature. Anharmonicity, the long free paths of sound waves, any electrons' heat and a film's interfaces are left out.", "known_error": "It failed its check, and can read far too low. For 17 films of silicon nitride, silicon and carbon at room temperature, it gave a median 0.7 of the measured value, and 0.4 to 1.0 for eight in ten. It told them apart no better than one constant does. Hydrogenated silicon came out at a third of the measured value, and a bulk diamond-like carbon at under a tenth. Three carbon films read 0.8 to 1.5 at room temperature, and 0.4 to 0.9 at 100 K.", "cautions": ["Some of these results are doubtful; see the notes after them."], "at_300_k_w_per_m_k": 0.978, "along_x_y_and_z_at_300_k_w_per_m_k": [0.973, 0.88, 1.08], "by_temperature_w_per_m_k": {"100 K": 0.476, "150 K": 0.689, "200 K": 0.828, "250 K": 0.918, "300 K": 0.978, "400 K": 1.05, "500 K": 1.09, "600 K": 1.11}, "notes_on_the_results": {"cautions": ["In this cell, halving or doubling the Gaussian changes the value at 300 K by 11%.", "In this cell, halving or doubling the Gaussian changes the value at 100 K by 21%."]}}, "run_times": ["r²SCAN+rVV10 relaxation, perturbation theory and Allen–Feldman sums in our DFT code (97 atoms): 583 s on 16 vCPUs (AMD EPYC)."]}